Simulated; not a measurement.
{"formula": "Sc3Rh4Al", "space_group": "R-3m", "property": "relaxed structure and formation energy", "method": {"name": "r²SCAN", "program": "dft", "known_error": "On alloys and other crystals with few anions or none in our tests, it missed measured formation enthalpies by 0.05 eV per atom and volumes by 1.5% on average. Its competing phases and elements may have used one too. Put on one zero, their energies agreed within 0.13 meV per atom in nine of ten, but about one magnetic run in fifty ended in another state."}, "notes": ["A learned potential took the relaxation's first steps, and DFT finished it. No distortion of lower symmetry was looked for, except any that an order of spins or orbitals brings, so the crystal may be unstable against one.", "The hull is built from a list of measured and predicted phases of these elements, in the same method. Most of those were relaxed by a learned potential and then loosely by DFT, which in a few left the potential's cell as it was.", "In our tests the cohesive energies of 22 transition metals missed by 0.4 eV per atom on average, and a compound carries its elements' errors in proportion.", "The states at the Fermi level are averaged over about 0.1 eV.", "A label such as Sc1 counts that element's sites, in the structure's order.", "The formation energy is relative to hcp Sc (ferromagnetic in r²SCAN, unlike the real metal; the moments lower it by about 40 meV per atom), fcc Rh and fcc Al.", "Our list of phases has no other structure of this formula, so none was compared."], "structure": {"cell": {"a": 4.457, "c": 21.842}, "sites": [["Sc", "3a", 0, 0, 0], ["Sc", "6c", 0, 0, 0.2463], ["Rh", "6c", 0, 0, 0.126], ["Rh", "6c", 0, 0, 0.377], ["Al", "3b", 0, 0, 0.5]], "relaxed_in": "r²SCAN", "before_relaxation": {"source": "a calculated one from the Alexandria database", "space_group": "R-3m", "cell": {"a": 4.483, "c": 22.003}, "sites": [["Sc", "3a", 0, 0, 0], ["Sc", "6c", 0, 0, 0.2466], ["Rh", "6c", 0, 0, 0.1261], ["Rh", "6c", 0, 0, 0.3769], ["Al", "3b", 0, 0, 0.5]]}}, "values": {"formation_energy_eV_per_atom": -1.097, "energy_above_hull_meV_per_atom": 21, "cohesive_energy_eV_per_atom": 5.78, "band_gap_eV": 0.0, "states_at_fermi_level_per_eV_per_atom": 0.18, "unenhanced_sommerfeld_coefficient_mJ_per_K2_per_mol_of_atoms": 0.42, "density_g_per_cm3": 7.6, "volume_Å3_per_atom": 15.66, "magnetic_order": "none", "dimensions_of_bonding": 3, "is_polar": false, "nearest_neighbours_Å": {"Sc–Rh": 2.63, "Rh–Al": 2.69}, "neighbours": {"Sc1": "8 Rh (6 at 2.74 and 2 at 2.75 Å) and 6 Sc at 3.20 Å", "Sc2": "8 Rh at 2.63 to 2.85 Å, 3 Al at 3.11 Å and 3 Sc at 3.20 Å", "Rh1": "5 Sc (1 at 2.63, 3 at 2.71 and 1 at 2.75 Å), 3 Al at 2.72 Å and 6 Rh (3 at 3.13 and 3 at 3.14 Å)", "Rh2": "1 Al at 2.69 Å, 7 Sc (6 at 2.74 and 1 at 2.85 Å) and 6 Rh (3 at 3.14 and 3 at 3.20 Å)", "Al": "8 Rh (2 at 2.69 and 6 at 2.72 Å) and 6 Sc at 3.11 Å"}, "lowest_mixture_of_other_formulas": [{"formula": "ScRh", "space_group": "Pm-3m", "share_of_atoms": 0.5, "formation_energy_eV_per_atom": -1.075, "structure_is_from": "the Materials Project"}, {"formula": "ScRh2Al", "space_group": "Fm-3m", "share_of_atoms": 0.5, "formation_energy_eV_per_atom": -1.161, "structure_is_from": "the Materials Project"}], "energy_above_that_mixture_meV_per_atom": 21}, "notes_on_the_results": {"notes": ["The relaxed crystal is itself among the listed phases, one from Alexandria.", "No lower state came from starting with parallel spins.", "It has no gap, as the valence and conduction bands overlap, by at least 0.55 eV."]}, "run_times": {"relaxation_and_ground_state": ["The learned potential PET-MAD, first guess at the structure, which DFT may not use (8 atoms): 11 s on 4 vCPUs (AMD EPYC).", "r²SCAN single point, 5 runs (8 atoms): from 8 s (256 k-points, light settings) to 14 s (864 k-points) on 4 vCPUs (AMD EPYC), summing to 54 s.", "r²SCAN relaxation (8 atoms, 338 k-points, 5 steps): 16 s on 4 vCPUs (AMD EPYC).", "r²SCAN single point with band energies, 3 runs (8 atoms, 392 k-points): from 11 s (bands at 14 k-points) to 21 s (bands at 180 k-points) on 4 vCPUs (AMD EPYC), summing to 47 s.", "r²SCAN single point with band energies (8 atoms, 392 k-points, bands at 663 k-points): 14 s on 16 vCPUs (AMD EPYC).", "Together these used 12 vCPU-minutes."]}}